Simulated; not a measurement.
{"formula": "Mn4GaSnC2", "space_group": "P-6m2", "property": "relaxed structure and formation energy", "method": {"name": "r²SCAN", "program": "dft", "known_error": "On magnetic metals in our tests, it missed measured formation enthalpies by 0.08 eV per atom and volumes by 2% on average. Its competing phases and elements may have used any of our builds. Put on one zero, their energies agreed within 0.13 meV per atom in nine of ten, but about one magnetic run in fifty ended in another state."}, "notes": ["A learned potential took the relaxation's first steps, and DFT finished it. No distortion of lower symmetry was looked for, except any that an order of spins or orbitals brings, so the crystal may be unstable against one.", "The values with spin–orbit coupling rest on a further run, with no atom moved and the spins started along c. All the others leave it out.", "The hull is built from a list of measured and predicted phases of these elements, in the same method. Most of those were relaxed by a learned potential and then loosely by DFT, which in a few left the potential's cell as it was.", "In our tests the cohesive energies of 22 transition metals missed by 0.4 eV per atom on average, and a compound carries its elements' errors in proportion.", "The states at the Fermi level are averaged over about 0.1 eV.", "A label such as Mn1 counts that element's sites, in the structure's order.", "Our list of phases has no other structure of this formula, so none was compared.", "r²SCAN puts grey tin, the reference for Sn, about 0.1 eV per atom too far below white tin, the metal (against the real difference in Mehl et al., arXiv:2010.07168). So a metal's formation energy can be about 0.1 eV too high for each Sn atom, as our fit to measured intermetallics also finds, with a wide scatter. That changes its energy above the hull only where elemental Sn is a competing phase.", "r²SCAN can give a metal moments that are too large, or that the real one lacks, and can choose the wrong order."], "structure": {"cell": {"a": 3.002, "c": 12.739}, "sites": [["Mn", "2g", 0, 0, 0.3166], ["Mn", "2h", "1/3", "2/3", 0.1592], ["Ga", "1a", 0, 0, 0], ["Sn", "1d", "1/3", "2/3", 0.5], ["C", "2i", "2/3", "1/3", 0.2378]], "relaxed_in": "r²SCAN", "before_relaxation": {"source": "a calculated one from the Open Quantum Materials Database", "space_group": "P-6m2", "cell": {"a": 2.999, "c": 12.361}, "sites": [["Mn", "2g", 0, 0, 0.3216], ["Mn", "2h", "1/3", "2/3", 0.1619], ["Ga", "1a", 0, 0, 0], ["Sn", "1d", "1/3", "2/3", 0.5], ["C", "2i", "2/3", "1/3", 0.2417]]}}, "values": {"formation_energy_eV_per_atom": -0.031, "energy_above_hull_meV_per_atom": 94, "cohesive_energy_eV_per_atom": 4.31, "band_gap_eV": 0.0, "states_at_fermi_level_per_eV_per_atom": 0.46, "unenhanced_sommerfeld_coefficient_mJ_per_K2_per_mol_of_atoms": 1.07, "density_g_per_cm3": 7.22, "volume_Å3_per_atom": 12.43, "magnetic_order": "antiferromagnetic", "kind_of_order_is_decided_in_this_method": true, "net_moment_μB_per_formula_unit": 0.0, "formation_energy_with_spin_orbit_eV_per_atom": -0.031, "band_gap_with_spin_orbit_eV": 0.0, "states_at_fermi_level_with_spin_orbit_per_eV_per_atom": 0.45, "dimensions_of_bonding": 3, "is_polar": false, "nearest_neighbours_Å": {"Mn–C": 2.0, "Mn–Ga": 2.67, "Mn–Sn": 2.91}, "neighbours": {"Mn1": "3 C at 2.00 Å, 9 Mn (3 at 2.65 and 6 at 3.00 Å) and 3 Sn at 2.91 Å", "Mn2": "3 C at 2.00 Å, 9 Mn (3 at 2.65 and 6 at 3.00 Å) and 3 Ga at 2.67 Å", "Ga": "6 Mn at 2.67 Å and 6 Ga at 3.00 Å [anticuboctahedron]", "Sn": "6 Mn at 2.91 Å and 6 Sn at 3.00 Å [anticuboctahedron]", "C": "6 Mn at 2.00 Å [CMn₆ octahedron, angles 83 to 97°]"}, "lowest_mixture_of_other_formulas": [{"formula": "Mn2GaC", "space_group": "P6_3/mmc", "share_of_atoms": 0.5, "formation_energy_eV_per_atom": -0.173, "structure_is_by_analogy": true}, {"formula": "Mn3SnC", "space_group": "Pm-3m", "share_of_atoms": 0.417, "formation_energy_eV_per_atom": -0.094, "structure_is_from": "the Materials Project"}, {"formula": "C", "share_of_atoms": 0.042}, {"formula": "Sn", "share_of_atoms": 0.042}], "energy_above_that_mixture_meV_per_atom": 94}, "notes_on_the_results": {"notes": ["Through its 3 C, each Mn shares edges with 3 Mn, and corners with 9 Mn (Mn–C–Mn 97 to 180°). That count leaves out Ga and Sn.", "The formation energy is relative to antiferromagnetic δ-Mn (lower in r²SCAN than its usual form), α-Ga, grey Sn and graphite."]}, "run_times": {"relaxation_and_ground_state": ["The learned potential PET-OMat, first guess at the structure, which DFT may not use (8 atoms): 8 s on 4 vCPUs (AMD EPYC).", "r²SCAN single point, 17 runs (8 atoms): from 5 s (507 k-points, light settings) to 38 s (1,156 k-points, spin-polarised) on 4 vCPUs, summing to 4.0 min.", "r²SCAN single point, 14 runs (16 atoms, spin-polarised): from 10 s (338 k-points, light settings) to 28 s (512 k-points) on 16 vCPUs (AMD EPYC), summing to 3.5 min.", "r²SCAN relaxation, 7 runs (spin-polarised): from 15 s (8 atoms, 441 k-points, 8 steps) to 85 s (16 atoms, 240 k-points, 6 steps) on 16 vCPUs, summing to 3.7 min.", "r²SCAN single point with band energies (16 atoms, 512 k-points, bands at 122 k-points, spin-polarised): 38 s on 16 vCPUs (AMD EPYC).", "r²SCAN single point with density of states (16 atoms, 200 k-points, 1,600-point k-mesh for the density of states, spin-polarised): 29 s on 16 vCPUs (AMD EPYC).", "r²SCAN+SOC single point with density of states (16 atoms, 200 k-points, 1,600-point k-mesh for the density of states): 89 s on 16 vCPUs (AMD EPYC).", "Together these used 2.9 vCPU-hours."]}}